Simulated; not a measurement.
{"material": "amorphous Hf₇₄La₂₆ oxynitride with 27% N", "nominal_atomic_percent": {"Hf": 27.95, "La": 9.82, "N": 16.8, "O": 45.43}, "how_its_cells_were_made": "The learned potential PET-MAD-S 1.6 cooled 6 melts of about 99 atoms (starting temperature 4500 K) at 98 to 99 K/ps, with its pressure corrected to DFT's, to 45% of their starting temperature, and then to 300 K in a few ps. VASP, in r²SCAN+rVV10 without spin, then relaxed each glass's atoms and volume at 0 K. Springs kept the hot anions from pairing. So fast a quench leaves more disorder than a real glass has, and the composition may really crystallise or unmix.", "cell": "Number 5 of 6. One cell's values scatter about the glass's.", "atoms_in_the_cell": {"Hf": 27, "La": 10, "N": 16, "O": 45}, "structure": {"method": "A learned potential's quench, last relaxed in r²SCAN+rVV10 by our DFT code.", "cubic_cell_side_angstrom": 11.064, "positions_angstrom": {"Hf": [[1.52, 5.23, 8.84], [0.54, 0.76, 6.82], [3.53, 11.04, 6.48], [7.36, 6.36, 9.52], [5.98, 3.57, 7.25], [7.35, 9.28, 1.14], [9.15, 3.24, 8.42], [6.37, 5.62, 4.53], [6.74, 3.43, 10.47], [6.53, 6.1, 1.48], [8.75, 2.86, 5.24], [3.52, 2.01, 8.82], [8.24, 8.44, 6.58], [0.34, 2.62, 10.49], [1.8, 8.41, 7.71], [10.26, 8.04, 9.74], [5.02, 0.38, 0.89], [0.93, 5.88, 1.25], [8.97, 0.13, 3.93], [6.75, 0.24, 6.64], [4.63, 7.06, 6.96], [3.16, 3.56, 6.02], [2.53, 9.03, 1.98], [0.98, 8.79, 4.72], [1.88, 10.67, 9.96], [9.12, 0.39, 9.62], [10.66, 10.47, 1.3]], "La": [[5.4, 1.93, 3.79], [10.76, 5.8, 5.75], [9.15, 7.36, 3.28], [3.83, 6.99, 10.57], [0.99, 2.66, 3.61], [2.93, 6.09, 3.9], [8.81, 3.17, 1.9], [3.68, 3.64, 1.19], [5.69, 9.4, 9.18], [5.58, 9.16, 4.13]], "N": [[1.32, 10.02, 6.23], [7.38, 4.42, 8.66], [4.46, 2.2, 6.82], [2.07, 5.33, 10.69], [6.67, 7.66, 11.02], [2.17, 0.61, 8.17], [8.68, 7.57, 8.54], [2.56, 7.1, 1.61], [10.2, 1.44, 8.25], [7.87, 1.74, 3.74], [5.11, 0.11, 5.2], [7.9, 10.12, 5.34], [0.02, 0.62, 10.74], [8.48, 2.23, 10.29], [6.94, 7.82, 2.62], [4.75, 4.99, 6.34]], "O": [[2.89, 8.96, 9.42], [5.28, 2.9, 9.24], [0.39, 6.91, 8.39], [7.86, 10.43, 8.18], [10.46, 6.96, 0.37], [2.98, 6.59, 8.18], [7.9, 6.76, 5.38], [9.59, 4.06, 6.66], [7.6, 2.07, 6.99], [2.3, 2.52, 10.51], [5.25, 5.06, 0.09], [10.11, 8.25, 5.39], [4.2, 9.5, 1.05], [4.97, 7.06, 4.92], [6.26, 8.5, 6.81], [7.79, 5.27, 2.95], [1.21, 9.5, 0.5], [9.98, 3.82, 3.97], [9.28, 9.63, 10.89], [1.89, 4.49, 2.41], [5.96, 2.37, 1.04], [1.94, 1.69, 5.65], [5.6, 6.85, 8.7], [3.83, 0.43, 10.29], [0.37, 6.7, 3.38], [6.67, 10.69, 10.82], [5.08, 0.0, 7.86], [6.89, 3.83, 5.29], [3.68, 8.93, 6.9], [2.94, 8.72, 3.92], [6.27, 10.65, 2.34], [2.41, 3.63, 8.01], [5.15, 5.34, 2.85], [1.45, 4.5, 5.31], [0.36, 9.49, 8.88], [1.67, 7.26, 5.9], [7.83, 5.03, 0.25], [10.81, 4.14, 9.19], [10.3, 1.05, 2.44], [3.71, 1.31, 2.09], [9.02, 9.69, 2.4], [0.69, 9.81, 2.97], [10.93, 3.62, 1.05], [3.57, 3.38, 4.05], [10.14, 1.22, 5.27]]}}, "density": {"method": "The volume that VASP's r²SCAN+rVV10 gave after the learned potential's quench.", "known_error": "It was 4% from the measured density (root mean square) in 45 oxide glasses and dense films.", "g_per_cm3": 8.77}, "thermal_conductivity": {"method": "Calculated by the harmonic theory of Allen and Feldman, in r²SCAN+rVV10 without spin, by our plane-wave PAW DFT code. That relaxed the cell's atoms again at its volume, to 0.003 eV/Å, and found its force constants by perturbation theory, at 500 eV and Γ. They were interpolated to 4×4×4 wavevectors, with the long-ranged forces of the Born charges. A mode's diffusivity sums its couplings to the others by the heat flux, and we gave that sum's delta function a Gaussian's standard deviation of 1 meV, which is four spacings of the lower half of the modes. The modes have Bose–Einstein statistics, and the structure is frozen at every temperature. Anharmonicity, the long free paths of sound waves, any electrons' heat and a film's interfaces are left out.", "known_error": "It usually reads low, and it failed its check on films. For about 55 bulk oxide glasses at room temperature, it gave a median 0.8 of the measured value, and 0.65 to 1.1 for eight in ten. About a quarter of those were measured as diffusivities, which we multiplied by our own heat capacities. For 19 oxide and nitride films the median was 0.8 too, but that range was 0.5 to 1.6, and it predicted the changes between one laboratory's films no better than assuming none. In–Zn and In–Ga–Zn oxides read 0.45 to 0.75, and no oxide of Hf or Zr could be checked. Other temperatures are nearly unchecked, and the cold values can be much lower still, as Si₃N₄'s was at 100 K.", "cautions": ["Some of these results are doubtful; see the notes after them."], "at_300_k_w_per_m_k": 0.803, "along_x_y_and_z_at_300_k_w_per_m_k": [0.784, 0.757, 0.868], "by_temperature_w_per_m_k": {"100 K": 0.43, "150 K": 0.572, "200 K": 0.677, "250 K": 0.751, "300 K": 0.803, "400 K": 0.867, "500 K": 0.902, "600 K": 0.923}, "notes_on_the_results": {"cautions": ["In this cell, some interpolated modes away from Γ are imaginary, and are left out."]}}, "dielectric_response": {"method": "Perturbation theory in r²SCAN+rVV10 by our DFT code, on a shifted 2×2×2 mesh, with the ions' part from the harmonic modes at Γ. One soft mode can dominate that part in a cell.", "known_error": "These weren't themselves checked against measurements. In 356 oxide cells both constants were a median 2% above those of a method in VASP, whose static constant erred by about 25% against measured oxides. That one was 1.6 to 1.8 times too high for five of nine films with much La or Zr, and only 0.4 to 0.6 of the four highest measured constants, those of Nb₂O₅, SrTa₂O₆, LaLuO₃ and a bismuth borate.", "electronic_dielectric_constant": 5.14, "static_dielectric_constant": 25.0, "mean_born_charges_e": {"Hf": 4.79, "La": 4.26, "N": -3.28, "O": -2.65}}, "run_times": ["r²SCAN+rVV10 relaxation, perturbation theory with a field and Allen–Feldman sums in our DFT code (98 atoms): 912 s on 16 vCPUs (AMD EPYC)."]}